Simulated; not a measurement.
{"series": "Ce on Nb's site in different crystals", "what_changes": "the host, in order of its band gap", "about": "These values are gathered from the members' own records, and the series may have further members that aren't given here. A pair of members is compared in the methods that have both. The methods disagree on it if two put it in opposite orders, each by more than any stated margin, and it's otherwise too close to tell if one is within that margin. Signs are counted likewise. A percentage is null where the mean size is within the margin. Agreement between methods doesn't show that they're right.", "quantities": [{"quantity": "the donor level, at which it stops being positive, in eV below the conduction-band bottom", "methods_and_checks": ["Each member is one guest atom in a supercell at one k-point, corrected for the cell's size, and usually by a larger cell in r²SCAN, which in narrow gaps has four. With VASP its structures were searched for in PBEsol and relaxed in r²SCAN, with rVV10 where that is named. The hybrids HSE06 and DD-RSH-CAM, in our DFT code, start mainly from those and from each other's, and r²SCAN's levels are set against HSE06's band edges, so the three aren't independent. Spin–orbit coupling is left out. Where an element has several sites, members may be on different ones. A value that isn't settled is left out, and the members' own records have further doubts. On 104 measured levels r²SCAN was 14% of the gap off on average, which passed our mark. It missed on 3d metals on a site and in Ge. On 105 measured levels HSE06 was 13% of the gap off on average, which passed our mark. It missed on 3d metals on a site, on interstitials and in Ge. On 98 measured levels DD-RSH-CAM was 16% of the gap off on average, which passed our mark. It missed on 3d metals on a site, on interstitials, in Ge, on single acceptors, on interstitial hydrogen and on 3d metals. The tests of the method as it's run here weren't blind: the calculation, and our rules for which values count, were refined after results on those cases had been seen, though nothing was fitted to them. In earlier blind tests against measurement, all three passed our mark on hydrogen and missed it on single donors, and r²SCAN passed it on 3d metals and missed it on single acceptors. A level in the gap is never negative, so the tally of signs says nothing here."], "members": [{"member": "Nb2O5 (C2/c)", "note": "It is (+2/−1) in r²SCAN. It is (+3/−1) in HSE06 and DD-RSH-CAM.", "r²SCAN": 2.76, "HSE06": 2.81, "DD-RSH-CAM": 3.0}, {"member": "LiNbO3 (R3c)", "note": "It is (+1/−1) in r²SCAN. It isn't settled in HSE06 and DD-RSH-CAM.", "r²SCAN": 3.65}]}, {"quantity": "the acceptor level, at which it turns negative, in eV above the valence-band top", "methods_and_checks": ["Each member is one guest atom in a supercell at one k-point, corrected for the cell's size, and usually by a larger cell in r²SCAN, which in narrow gaps has four. With VASP its structures were searched for in PBEsol and relaxed in r²SCAN, with rVV10 where that is named. The hybrids HSE06 and DD-RSH-CAM, in our DFT code, start mainly from those and from each other's, and r²SCAN's levels are set against HSE06's band edges, so the three aren't independent. Spin–orbit coupling is left out. Where an element has several sites, members may be on different ones. A value that isn't settled is left out, and the members' own records have further doubts. On 104 measured levels r²SCAN was 14% of the gap off on average, which passed our mark. It missed on 3d metals on a site and in Ge. On 105 measured levels HSE06 was 13% of the gap off on average, which passed our mark. It missed on 3d metals on a site, on interstitials and in Ge. On 98 measured levels DD-RSH-CAM was 16% of the gap off on average, which passed our mark. It missed on 3d metals on a site, on interstitials, in Ge, on single acceptors, on interstitial hydrogen and on 3d metals. The tests of the method as it's run here weren't blind: the calculation, and our rules for which values count, were refined after results on those cases had been seen, though nothing was fitted to them. In earlier blind tests against measurement, all three passed our mark on hydrogen and missed it on single donors, and r²SCAN passed it on 3d metals and missed it on single acceptors. A level in the gap is never negative, so the tally of signs says nothing here."], "members": [{"member": "Nb2O5 (C2/c)", "note": "It is (+2/−1) in r²SCAN. It is (+3/−1) in HSE06 and DD-RSH-CAM.", "r²SCAN": 1.3, "HSE06": 1.27, "DD-RSH-CAM": 1.82}, {"member": "LiNbO3 (R3c)", "note": "It is (+1/−1) in r²SCAN. It isn't settled in HSE06 and DD-RSH-CAM.", "r²SCAN": 1.38}]}, {"quantity": "formation energy from the elements at 0 K, with the Fermi level in mid-gap, in eV", "methods_and_checks": ["The guest comes from its element at 0 K, and any atom that it replaces returns to its own, so no compound limits their chemical potentials. The Fermi level is in the middle of HSE06's gap, and each method has its own lowest charge there. The elements have r²SCAN's structures and magnetic orders in each method, but for weak moments and moves worth under 0.05 eV, and any change that r²SCAN found in a larger supercell is added in each. Unless it's noted otherwise, the r²SCAN and rev-vdW-DF2 values are VASP's, shifted by our DFT code's difference from it on single points in r²SCAN. The HSE06 value comes from the same code and supercells as its levels, with no dispersion forces. The rev-vdW-DF2 value comes from single points in VASP on r²SCAN's structures and spins, at each charge within 0.5 eV of the lowest in r²SCAN. HSE06's and rev-vdW-DF2's formation energies haven't been checked against measurements."], "members": [{"member": "Nb2O5 (C2/c)", "note": "HSE06's value rests on elemental Ce and Nb, and a hybrid is poorly suited to a metal with partly filled d bands. The shift of VASP's values is 0.41 eV upwards.", "r²SCAN": 0.24, "HSE06": -0.35, "rev-vdW-DF2": 0.26}, {"member": "LiNbO3 (R3c)", "note": "HSE06's value rests on elemental Ce and Nb, and a hybrid is poorly suited to a metal with partly filled d bands. The shift of VASP's values is 0.54 eV upwards.", "r²SCAN": 0.41, "HSE06": -0.11, "rev-vdW-DF2": 0.45}], "agreement": {"margin": 0.1, "all methods": {"on_each_member's_sign": {"agree": 0, "disagree": 2}, "on_each_pair's_order": {"agree": 1, "disagree": 0}}, "HSE06 against r²SCAN": {"on_each_member's_sign": {"agree": 0, "disagree": 2}, "on_each_pair's_order": {"agree": 1, "disagree": 0}, "mean_difference": -0.555, "mean_absolute_difference_as_percent_of_the_mean_size": 170.8, "mean_absolute_difference_in_changes_between_members_as_percent_of_their_mean_size": 41.2}, "rev-vdW-DF2 against r²SCAN": {"on_each_member's_sign": {"agree": 2, "disagree": 0}, "on_each_pair's_order": {"agree": 1, "disagree": 0}, "mean_difference": 0.03, "mean_absolute_difference_as_percent_of_the_mean_size": 9.2, "mean_absolute_difference_in_changes_between_members_as_percent_of_their_mean_size": 11.8}}}]}